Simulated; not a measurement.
{"formula": "TiPt5As", "space_group": "P4/mmm", "property": "electric field gradients and quadrupole couplings", "method": {"name": "r²SCAN", "program": "dft", "known_error": "In our tests on 74 crystals, none a known magnet or with a U, 83 quadrupole couplings lay typically 10% from the measured ones, but small ones can be far off, and in four salts with nearly degenerate d orbitals Fe's Mössbauer splittings were mostly 1.6 to 3 times too large."}, "notes": ["The gradients are for atoms at rest. Vzz is the tensor's principal value of largest size. A coupling is the size of eQVzz/h, for the isotope's tabulated quadrupole moment Q (Stone, IAEA, INDC(NDS)-0833, 2021). A site's number counts its element's sites in the structure's order.", "Spin–orbit coupling is left out, which can move the gradients at and beside Pt. In our tests it moved some heavy elements' by next to nothing, and Bi's in Bi₂Se₃ by over half.", "The gradients are those of the magnetic state, whose order, uneven filling of the orbitals or slight distortion can give a site a gradient or an asymmetry that the structure's symmetry forbids. Where it makes a site's atoms differ, the largest is given. An NQR line leaves out the hyperfine field of that order, which would split it."], "caution": "Some of these results are doubtful; see the notes after them.", "values": {"sites": {"Ti": {"Vzz_1e21_V_per_m2": 0.13, "asymmetry": 0.0, "isotope": "49Ti", "quadrupole_coupling_size_MHz": 0.794, "highest_NQR_line_MHz": 0.17}, "Pt1": {"Vzz_1e21_V_per_m2": null}, "Pt2": {"Vzz_1e21_V_per_m2": null}, "As": {"Vzz_1e21_V_per_m2": 2.01, "asymmetry": 0.0, "Vzz_axis": "along c", "isotope": "75As", "quadrupole_coupling_size_MHz": 15.1, "highest_NQR_line_MHz": 7.56}}}, "structure": {"cell": {"a": 3.95, "c": 7.156}, "sites": [["Ti", "1a", 0, 0, 0], ["Pt", "1c", 0.5, 0.5, 0], ["Pt", "4i", 0, 0.5, 0.2704], ["As", "1d", 0.5, 0.5, 0.5]], "relaxed_in": "r²SCAN", "starting_structure": "a calculated one from the Alexandria database"}, "ground_state": {"method": "r²SCAN", "program": "dft", "energy_above_hull_meV_per_atom": 48, "magnetic_order": "antiferromagnetic", "kind_of_order_is_decided_in_this_method": false}, "notes_on_the_results": {"notes": ["In 10²¹ V/m², Vzz comes out as −4.29 (asymmetry 0.00) at Pt1 and +9.44 (asymmetry 0.64) at Pt2. That isn't given as a value, since it's what is left of large parts that cancel, on which our codes have disagreed.", "By Löwdin's projections, As's p orbital along the axis of Vzz holds 1.16 electrons, and the two across it 1.22 each on average. These counts move charge from anions to cations, so they compare only between sites with like neighbours, and to about 0.03 electron. In our tests an imbalance of under 0.2 electron followed the gradient poorly.", "At Ti, a coarser mesh of k-points may change the gradient by up to a quarter, or by 0.04 × 10²¹ V/m² where it is small.", "The remaining notes are on the crystal's structure and ground state.", "The magnetic order is undecided, since the lowest states are too close to rank with confidence. Only some starts reach its moments, and DFT often gives such a metal moments that the real one lacks, so this one's may not be real.", "Spin–orbit coupling takes the ground state's largest spin moment from 0.16 to 0.03 μB."]}, "run_times": {"this_property": ["r²SCAN single point with electric field gradients, 2 runs (14 atoms, spin-polarised): 45 s (392 k-points) and 80 s (864 k-points) on 16 vCPUs (AMD EPYC).", "r²SCAN single point (14 atoms, 400 k-points, spin-polarised): 57 s on 16 vCPUs (AMD EPYC).", "Together these used 49 vCPU-minutes."]}}